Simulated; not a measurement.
{"formula": "LaFeRuSi2", "space_group": "I-4m2", "property": "magnetic ground state among collinear orders", "method": {"name": "r²SCAN", "program": "dft", "known_error": "On metals of V to Ni other than oxides and halides in our tests, it told rightly whether a magnet has a net moment or is an antiferromagnet in 82 of 96, made strong magnets' net moments 14% too large on average, and gave moments to 13 of 22 that have no magnetic order. Its competing phases and elements may have used any of our builds. Put on one zero, their energies agreed within 0.13 meV per atom in nine of ten, but about one magnetic run in fifty ended in another state."}, "notes": ["The moments are spins alone, and a site's is that within a sphere whose radius is about 0.4 of its atom's shortest bond.", "r²SCAN puts the magnetic metals Cr, Fe and Co too low in energy beside many of their compounds, so one that has been made can seem unstable, most of all where that element is among its competing phases.", "Plain r²SCAN's moments in the antiferromagnetic metals that we tested were about right where the measured ones are large, but 1 to 2 μB too high where those are about 2 μB or less. Plain r²SCAN also gives moments, small or large, to many metals that have no magnetic order."], "caution": "Some of these results are doubtful; see the notes after them.", "values": {"magnetic_order": "antiferromagnetic", "kind_of_order_is_decided_in_this_method": true, "net_moment_μB_per_formula_unit": 0.0, "site_moments_μB": {"Fe": [2.3, -2.3], "Ru": [0.04, -0.04], "Si": [0.04, -0.04, 0.0]}, "list_of_orders": [{"order": "the ground state's order (spins opposed in half of the Fe–Fe pairs at 4.09 Å and half at 5.95 Å)", "energy_meV_per_magnetic_atom": -78}, {"order": "spins opposed in all of the Fe–Fe pairs at 4.09 Å and half at 5.95 Å", "energy_meV_per_magnetic_atom": -48}, {"order": "spins opposed in none of the Fe–Fe pairs at 4.09 Å and all at 5.95 Å", "energy_meV_per_magnetic_atom": -16.3}, {"order": "parallel spins", "energy_meV_per_magnetic_atom": 0}]}, "structure": {"cell": {"a": 4.09, "c": 10.392}, "sites": [["La", "2a", 0, 0, 0], ["Fe", "2c", 0, 0.5, 0.25], ["Ru", "2d", 0, 0.5, 0.75], ["Si", "4e", 0, 0, 0.3681]], "relaxed_in": "r²SCAN", "starting_structure": "a calculated one from the Alexandria database"}, "ground_state": {"method": "r²SCAN", "program": "dft", "energy_above_hull_meV_per_atom": 52}, "notes_on_the_results": {"notes": ["By their coarse meshes of k-points, the list's energies can be several meV off.", "Spins are opposed in half of the Fe–Fe pairs at 4.09 Å and in all at 5.78 Å. The spins form alternating (101) layers, 3.8 Å apart.", "This is the lowest state found from ten collinear starts. The list's distances and energies, per Fe, are from rougher runs with fewer k-points, on one structure close to the final one. With the two compared states relaxed and with the full k-points, this state lies 75 meV per Fe below parallel spins.", "In its magnetic order, a distortion strains the crystal by up to 0.6% and shifts atoms by up to 0.02 Å, which is averaged out in the structure that is given."]}}